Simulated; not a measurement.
{"formula": "URhAl", "space_group": "P-62m", "property": "magnetic ground state among collinear orders", "method": {"name": "r²SCAN", "program": "dft", "known_error": "On compounds of Ce, Yb and the actinides in our tests, it told rightly whether a magnet has a net moment or is an antiferromagnet in 29 of 41, and gave moments to 30 of 43 that have no magnetic order."}, "notes": ["The moments are spins alone, and a site's is that within a sphere whose radius is about 0.4 of its atom's shortest bond.", "The values with spin–orbit coupling rest on a further run, with no atom moved and the spins started along c. All the others leave it out.", "A partly filled 5f shell has several states in r²SCAN, and a calculation can end in one that is up to 0.1 eV per atom above the lowest, with another gap and another ranking of the magnetic orders. In our tests, r²SCAN's volumes for metals with moments on uranium ran from 4% too small to 7% too large.", "The moments on uranium are the spins alone, without the orbital moment, which opposes the spin and is usually as large or larger. The real moments on uranium, and their order, may be quite different, and in many such metals they vanish.", "The fillings of the 5f orbitals in these states weren't compared, so some of the difference between them may not be a coupling of the spins.", "DFT can miss strong correlation in the 5f bands of uranium, so the real states at the Fermi level may be quite different.", "r²SCAN can give a metal moments that are too large, or that the real one lacks, and can choose the wrong order."], "caution": "Some of these results are doubtful; see the notes after them.", "structure": {"cell": {"a": 6.919, "c": 4.102}, "sites": [["U", "3f", 0.4237, 0, 0], ["Rh", "1a", 0, 0, 0], ["Rh", "2d", "1/3", "2/3", 0.5], ["Al", "3g", 0.7676, 0, 0.5]], "relaxed_in": "r²SCAN", "starting_structure": "a measured one from the Crystallography Open Database"}, "values": {"magnetic_order": "antiferromagnetic", "kind_of_order_is_decided_in_this_method": true, "net_moment_μB_per_formula_unit": 0.0, "site_moments_μB": {"U": [2.04, -2.04, 1.98, -1.98]}, "with_spin_orbit": {"sizes_of_spin_moments_μB": {"U": 1.78}}, "without_it_on_the_same_k_points": {"sizes_of_spin_moments_μB": {"U": 2.0}}, "list_of_orders": [{"order": "spins opposed in 2/3 of the U–U pairs at 3.52 Å, all at 4.17 Å, none at 5.08 Å and 2/3 at 6.76 Å", "energy_meV_per_magnetic_atom": -9.9}, {"order": "the ground state's order (spins opposed in 2/3 of the U–U pairs at 3.52 Å, all at 4.17 Å, 2/3 at 5.08 Å and 2/3 at 6.76 Å)", "energy_meV_per_magnetic_atom": -6.5}, {"order": "spins opposed in 2/3 of the U–U pairs at 3.52 Å, all at 4.17 Å, 2/3 at 5.08 Å and none at 6.76 Å", "energy_meV_per_magnetic_atom": -5.4}, {"order": "parallel spins", "energy_meV_per_magnetic_atom": 0}]}, "measured": ["The measured magnetic order of its U atoms is ferromagnetic, at 2 K, by magnetometry, on a single crystal (Tateiwa et al., arXiv:1803.00145, 2018).", "The measured net moment is 1.05 μB per formula unit, at 2 K, by magnetometry, on a single crystal (Tateiwa et al., arXiv:1803.00145, 2018). In U the orbital moment opposes the spin and is often the larger, so the measured moment can't be compared with a calculated spin, and any nearness of the two is chance.", "The measured ordered moment of its Rh atoms is 0.28 μB, the largest, at the Rh site in the uranium layer, by neutron scattering (quoted by Tateiwa et al., arXiv:1803.00145, 2018).", "A real order can be non-collinear, or repeat over a longer distance than any of the few arrangements that are calculated.", "A measured moment includes the orbital part, which a calculation without spin–orbit coupling leaves out.", "An ordered moment that is measured by neutrons includes the orbital part, and in an antiferromagnet is lowered by zero-point fluctuations of the spins, while a calculated one is the spin within a sphere.", "Measured: net moment 0.35 μB/atom (at 2 K, by magnetometry, on a single crystal).", "Measured: saturation moment per atom 0.35 μB (single crystal, 2 K, SQUID magnetometry)."], "ground_state": {"method": "r²SCAN", "program": "dft", "energy_above_hull_meV_per_atom": 85}, "notes_on_the_results": {"notes": ["By their coarse meshes of k-points, the list's energies can be several meV off.", "Spins are opposed in 2/3 of the U–U pairs at 3.58 Å and in all at 4.10 Å.", "This is the lowest state found from ten collinear starts. The list's distances and energies, per U, are from rougher runs with fewer k-points, on the structure relaxed from parallel spins. With the two compared states relaxed and with the full k-points, this state lies 21 meV per U below parallel spins. The order that is lowest in the list ends 1.0 meV per U above this one. The list leaves out further states, from +12.9 up.", "In its magnetic order, a distortion strains the crystal by up to 0.3% and shifts atoms by up to 0.02 Å, which is averaged out in the structure that is given."]}}